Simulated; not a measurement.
{"formula": "C10H6N2O2", "space_group": "P-1", "property": "band gap", "method": {"name": "HSE06, without phonons or spin–orbit coupling, but for the values that name the coupling", "program": "dft", "known_error": ""}, "notes": ["HSE06's band edges were sought on its k-mesh, at points where the ground state's bands lie at or near their edges, and where its own levels pointed to a narrower gap. So a place that symmetry doesn't fix is usually taken from those bands, and is only rough.", "Coordinates of k are in the reciprocal axes of the conventional cell."], "values": {"band_gap_eV": 2.64, "gap_type": "indirect", "valence_top_at": "zone-boundary point k = (0.5, 0.5, 0.5)", "conduction_bottom_at": "near k = (0.28, −0.38, 0.06)", "least_direct_gap_eV": 2.69, "least_direct_gap_at": "zone-boundary point k = (0.5, 0.5, 0.5)", "band_gap_with_spin_orbit_eV": 2.64}, "structure": {"cell": {"a": 7.291, "b": 8.182, "c": 8.199, "alpha": 68.25, "beta": 67.4, "gamma": 73.56}, "sites": [["C", "2i", 0.0049, 0.01, 0.2496], ["C", "2i", 0.1226, 0.1147, 0.623], ["C", "2i", 0.1691, 0.9854, 0.1025], ["C", "2i", 0.2098, 0.3138, -0.0085], ["C", "2i", 0.2404, 0.8199, 0.0623], ["C", "2i", 0.2399, 0.3644, 0.5124], ["C", "2i", 0.2453, 0.531, 0.5212], ["C", "2i", 0.2813, 0.1317, 0.9663], ["C", "2i", 0.2821, 0.1049, 0.4646], ["C", "2i", 0.357, 0.2667, 0.3925], ["H", "2i", 0.0397, 0.8612, 0.7251], ["H", "2i", 0.0612, 0.3647, -0.0274], ["H", "2i", 0.1946, 0.3127, 0.1296], ["H", "2i", 0.3155, 0.4017, 0.8902], ["H", "2i", 0.3379, -0.0066, 0.4085], ["H", "2i", 0.4802, 0.3076, 0.2688], ["O", "2i", 0.0959, 0.2745, 0.6523], ["O", "2i", 0.4221, 0.1022, 0.8335], ["N", "2i", 0.2458, 0.6672, 0.5341], ["N", "2i", 0.3003, 0.6875, 0.0241]], "relaxed_in": "r²SCAN+rVV10", "starting_structure": "a measured one from the Crystallography Open Database"}, "ground_state": {"method": "r²SCAN+rVV10", "program": "dft", "energy_above_hull_meV_per_atom": 382, "band_gap_eV": 2.01, "magnetic_order": "none"}, "notes_on_the_results": {"notes": ["Spin–orbit coupling doesn't change the gap in r²SCAN on this structure, and so is taken not to change HSE06's.", "The remaining notes are on the crystal's structure and ground state.", "Its volume ends 7% smaller than in the measured structure from which it began. The calculation leaves out thermal and zero-point expansion."]}, "run_times": {"this_property": ["HSE06 single point with band energies (40 atoms, 24 k-points, bands at 6 k-points): 30 s on 16 vCPUs (AMD EPYC).", "r²SCAN single point, 2 runs (40 atoms): 7 s (24 k-points) and 12 s (100 k-points) on 16 vCPUs (AMD EPYC).", "r²SCAN single point with band energies, 3 runs (40 atoms, 24 k-points): from 9 s (bands at 30 k-points) to 13 s (bands at 126 k-points) on 16 vCPUs (AMD EPYC), summing to 34 s.", "r²SCAN+SOC single point with band energies (40 atoms, 24 k-points, with a search for the band edges over many further k-points): 21 s on 16 vCPUs (AMD EPYC).", "Together these used 28 vCPU-minutes.", "Of these, the runs added for a study of the band edges with spin–orbit coupling (methods run: r²SCAN, r²SCAN+SOC) used 20 vCPU-minutes.", "A calculation may also rest on runs that weren't added for it."]}}